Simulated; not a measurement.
{"formula": "Ti3SnO8", "space_group": "Immm", "property": "band gap", "method": {"name": "HSE06, without phonons or spin–orbit coupling, but for the values that name the coupling", "program": "dft", "known_error": "In our tests on 25 oxides of early transition metals to which it gave 2 to 4 eV, HSE06 missed the measured gap, mostly an edge of absorption, by 0.4 eV on average, and was usually too wide."}, "notes": ["The change that spin–orbit coupling makes to the gap is from HSE06 made self-consistent with it.", "The remaining notes are on the crystal's structure and ground state.", "Another structure of this formula, one from Alexandria in space group P2, lies 14 meV per atom below the crystal."], "structure": {"cell": {"a": 6.032, "b": 6.565, "c": 6.568}, "sites": [["Ti", "2a", 0, 0, 0], ["Ti", "4f", 0.2513, 0.5, 0], ["Sn", "2b", 0, 0.5, 0.5], ["O", "4i", 0, 0, 0.3072], ["O", "4j", 0.5, 0, 0.3105], ["O", "8n", 0.2384, 0.1997, 0]], "relaxed_in": "r²SCAN", "starting_structure": "an ordered model of a disordered alloy, made by putting other elements into a structure from the Materials Project or the Crystallography Open Database and relaxing it with the learned potential PET-OMat"}, "values": {"band_gap_eV": 3.38, "gap_type": "direct", "valence_top_at": "Γ", "conduction_bottom_at": "Γ", "least_direct_gap_eV": 3.38, "band_gap_with_spin_orbit_eV": 3.38, "least_direct_gap_with_spin_orbit_eV": 3.38}, "ground_state": {"method": "r²SCAN", "program": "dft", "energy_above_hull_meV_per_atom": 37, "band_gap_eV": 2.21, "band_gap_with_spin_orbit_eV": 2.21, "magnetic_order": "none"}, "run_times": {"this_property": ["HSE06 single point, 2 runs (12 atoms): 6 s (3×3×3 k-mesh) and 9 s (4×4×4 k-mesh) on 16 vCPUs (AMD EPYC).", "HSE06+SOC single point (12 atoms, 3×3×3 k-mesh): 31 s on 16 vCPUs (AMD EPYC).", "Together these used 12 vCPU-minutes."]}}